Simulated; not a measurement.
{"formula": "Rb8Ga5H15", "space_group": "Fd-3", "property": "electric field gradients and quadrupole couplings", "method": {"name": "r²SCAN", "program": "dft", "known_error": "In our tests on 74 crystals, 83 quadrupole couplings of various elements lay typically 10% from the measured ones, and within 25% four times in five, though small ones can be far off."}, "notes": ["The gradients are for atoms at rest. Vzz is the tensor's principal value of largest size. A coupling is the size of eQVzz/h, for the isotope's tabulated quadrupole moment Q (Stone, IAEA, INDC(NDS)-0833, 2021). A site's number counts its element's sites in the structure's order.", "Our tests had no ²H.", "The remaining notes are on the crystal's structure and ground state.", "The gap in r²SCAN is typically 20 to 30% too narrow, by our tests."], "structure": {"origin_choice": 2, "cell": {"a": 16.66}, "sites": [["Rb", "16c", 0, 0, 0], ["Rb", "48f", 0.4514, 0.125, 0.125], ["Ga", "8a", 0.125, 0.125, 0.125], ["Ga", "32e", 0.2101, 0.2101, 0.2101], ["H", "8b", 0.625, 0.625, 0.625], ["H", "16d", 0.5, 0.5, 0.5], ["H", "96g", 0.0286, 0.0688, 0.3031]], "relaxed_in": "r²SCAN", "starting_structure": "a measured one, of the deuterated compound, from the Crystallography Open Database"}, "values": {"sites": {"Rb1": {"Vzz_1e21_V_per_m2": -5.21, "asymmetry": 0.0, "isotope": "87Rb", "quadrupole_coupling_size_MHz": 16.8, "highest_NQR_line_MHz": 8.41}, "Rb2": {"Vzz_1e21_V_per_m2": -3.23, "asymmetry": 0.3, "isotope": "87Rb", "quadrupole_coupling_size_MHz": 10.4, "highest_NQR_line_MHz": 5.29}, "Ga1": {"Vzz_1e21_V_per_m2": 0.0}, "Ga2": {"Vzz_1e21_V_per_m2": -7.07, "asymmetry": 0.0, "Vzz_axis": "along ⟨111⟩", "isotope": "69Ga", "quadrupole_coupling_size_MHz": 29.2, "highest_NQR_line_MHz": 14.6}, "H1": {"Vzz_1e21_V_per_m2": 0.0}, "H2": {"Vzz_1e21_V_per_m2": 0.021, "asymmetry": 0.0, "isotope": "2H", "quadrupole_coupling_size_MHz": 0.0015, "highest_NQR_line_MHz": 0.0011}, "H3": {"Vzz_1e21_V_per_m2": 0.85, "asymmetry": 0.05, "isotope": "2H", "quadrupole_coupling_size_MHz": 0.059, "highest_NQR_line_MHz": 0.045}}}, "ground_state": {"method": "r²SCAN", "program": "dft", "energy_above_hull_meV_per_atom": 9, "magnetic_order": "none"}, "notes_on_the_results": {"notes": ["By Löwdin's projections, Ga2's p orbital along the axis of Vzz holds 0.88 electrons, and the two across it 0.71 each on average. These counts move charge from anions to cations, so they compare only between sites with like neighbours, and to about 0.03 electron. In our tests an imbalance of under 0.2 electron followed the gradient poorly."]}, "run_times": {"this_property": ["r²SCAN single point with electric field gradients (56 atoms, 4×4×4 k-mesh): 18 s on 16 vCPUs (AMD EPYC).", "r²SCAN single point (56 atoms, 4×4×4 k-mesh): 18 s on 16 vCPUs (AMD EPYC).", "Together these used 9.6 vCPU-minutes."]}}